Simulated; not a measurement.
{"formula": "Ni5PtAl6", "space_group": "Cmmm", "property": "optical response and colour of a metal", "method": {"name": "r²SCAN", "program": "dft", "known_error": "In our tests on 21 metals, its reflectance near 633 nm missed the measured one by 4 percentage points in the median, but by 19 to 28 in copper, TiN and AuAl₂, and in an earlier test by 38 in VN."}, "notes": ["The spectrum is that of independent particles, without local fields or spin–orbit coupling. The free electrons' damping isn't calculated, but taken as 0.1 eV. The transitions between bands are smeared by 0.1 eV, and their lifetimes, which would smooth peaks and dips, are left out.", "A reflectance is a flat surface's at normal incidence, and the colour is that of its mirror reflection in daylight. They and ε are means over polarisations. The film is free-standing and has that mean ε, and the sunlight is AM1.5G. The sphere is far smaller than the wavelength, and a value for a range is a mean over photon energy. The dip is the lowest clear local minimum from 390 to 750 nm, and its place is only rough.", "The lowest plasmon is taken as the first energy at which ε₁ rises through zero with an ε₂ under 2, or under 5 if that zero is sharp. The strongest peak of energy loss can lie far higher. Over 8 eV ε₁ often grazes zero, so the plasmon can be many eV wide, and another zero could have counted. Its energy hasn't been tested against measurement."], "values": {"unscreened_plasma_energy_of_free_electrons_eV": 6.3, "least_unscreened_plasma_energy_over_polarisations_eV": 6.18, "polarisation_of_plasmon_and_onset": "none, as they are those of the mean ε", "lowest_plasmon_eV": 19.33, "interband_onset_eV": null, "reflectance_percent": {"450 nm": 47, "550 nm": 38, "633 nm": 34, "650 nm": 35}, "permittivity_at_633_nm": {"ε1": 1.2, "ε2": 7.2}, "dip_in_reflectance": {"wavelength_nm": 620, "reflectance_percent": 33}, "interband_ε2": {"0.5 eV": 41, "0.75 eV": 10, "1 eV": 4.4, "1.25 eV": 4.5, "1.5 eV": 4.7, "2 eV": 7.2, "3 eV": 12, "5 eV": 8.5}, "colour_CIELAB": {"L*": 68, "a*": -1, "b*": -10, "C*": 10}, "sunlight_absorbed_by_an_opaque_piece_percent": 37, "daylight_through_a_10_nm_film_percent": 40, "width_of_hyperbolic_range_eV": 0.0, "absorption_of_a_small_sphere_in_water_um2_per_um3": {"400 to 700 nm": 20, "700 to 1350 nm": 9.5}, "mean_interband_ε2_from_800_to_2500_nm": 9.0}, "structure": {"cell": {"a": 4.098, "b": 12.3, "c": 5.819}, "sites": [["Ni", "2a", 0, 0, 0], ["Ni", "4i", 0, 0.3354, 0], ["Ni", "4j", 0, 0.3342, 0.5], ["Pt", "2d", 0, 0, 0.5], ["Al", "4l", 0, 0.5, 0.2382], ["Al", "8n", 0, 0.1714, 0.2448]], "relaxed_in": "r²SCAN", "starting_structure": "a calculated one from the Alexandria database"}, "ground_state": {"method": "r²SCAN", "program": "dft", "energy_above_hull_meV_per_atom": 20, "magnetic_order": "none"}, "notes_on_the_results": {"notes": ["The free electrons' plasma energy is 6.30 eV (6.3 along a, 6.2 along b and 6.4 along c). The mean ε₁ first rises through zero at 1.89 eV, but with an ε₂ of 6.6 that is too damped to count as a plasmon. The lowest zero that is sharp, or has little loss, is the plasmon at 19.33 eV.", "Up to 8 eV, the mean ε₂ of the transitions between bands has local peaks of 14 at 2.7 eV and 9.0 at 6.0 eV. It is already over 1 at 0.3 eV, the lowest energy that is looked at, so no onset is given. A clear window, in which it stays under 1 just above the plasmon, is looked for only where the plasmon lies under 5 eV.", "Between 0.5 and 5 eV, a small sphere of it in water absorbs with its most prominent peak at 1.75 eV, where its cross-section for each volume is 33 μm² per μm³ and ε is −3.6 + 5.6i for the polarisation that absorbs most. By 5 eV that cross-section has risen further, to 44. The sphere's plasmon needs ε₁ near −3.5 and a small ε₂.", "From 3.41 eV to 3.53 eV, ε₁ is negative for one polarisation and positive for another, and that is the widest of several such stretches. But to count as hyperbolic it has to be larger in size than ε₂ in both, and no such range is 0.05 eV wide. Within that stretch it comes nearest at 3.47 eV, where ε is 0.29 + 8.1i along a, −0.30 + 8.3i along b and −0.25 + 8.3i along c."]}, "run_times": {"this_property": ["r²SCAN single point with independent-particle optics (12 atoms, 432 k-points, 216-point k-mesh for the optics, 143 bands, k·p interpolation between the k-points): 1.8 min on 4 vCPUs (AMD EPYC)."]}}